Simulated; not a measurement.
{"formula": "LaCrGe3", "space_group": "P6_3/mmc", "property": "surface energy and work function", "of": {"face": "(0 0 0 1)", "termination": "half a plane of Cr, with LaGe3 at 1.50 Å and Cr at 3.00 Å beneath it as cut"}, "method": {"name": "r²SCAN on a slab", "program": "dft", "known_error": "In our r²SCAN tests on four faces of Fe and Ni, work functions were 0.25 to 1.0 eV too low, and Fe's mean surface energy matched measurement; other magnets' are untested."}, "notes": ["Those differ slightly, which adds to the error of any difference between the runs, and can by itself fail a check.", "The surface stress is rough: in our test on one face of a metal, it went from 0.8 to 1.9 N/m with the mesh and the thickness.", "The moments are sizes, for each element's outermost atoms, however deep those lie. Each is within a sphere whose radius is about 0.4 of its atom's shortest bond, so a change in that bond at the face changes the value by that alone.", "The cut leaves half of one plane on each side, and a face that ends in a whole plane can have very different values.", "The slab is bare and stoichiometric. A learned potential (PET-OMat) chose its cut and starting positions, from which r²SCAN relaxed it. A reconstruction may have been missed, and no other thickness was tried.", "The remaining notes are on the crystal's structure and ground state.", "r²SCAN puts the magnetic metals Cr, Fe and Co too low in energy beside many of their compounds, so one that has been made can seem unstable, most of all where that element is among its competing phases.", "r²SCAN can give a metal moments that are too large, or that the real one lacks, and can choose the wrong order."], "caution": "Some of these results are doubtful; see the notes after them.", "values": {"surface_energy_J_per_m2": 1.01, "work_function_eV": 3.75, "tensile_surface_stress_averaged_over_directions_N_per_m": -0.3, "outer_atoms_move_out_from_slab_middle_A": {"Cr": -0.28}, "moment_within_spheres_of_topmost_atoms_μB": {"Cr": 3.52}, "their_moment_within_spheres_in_the_crystal_μB": {"Cr": 2.78}}, "structure": {"cell": {"a": 6.2, "c": 5.946}, "sites": [["La", "2c", "1/3", "2/3", 0.25], ["Cr", "2a", 0, 0, 0], ["Ge", "6h", 0.8045, 0.609, 0.25]], "relaxed_in": "r²SCAN", "starting_structure": "a measured one from the Crystallography Open Database", "slab": {"atoms": 40, "thickness_A": 11.9, "surface_cell": {"a": 6.2, "b": 10.74, "gamma": 90.0}}}, "ground_state": {"method": "r²SCAN", "program": "dft", "energy_above_hull_meV_per_atom": 4, "magnetic_order": "antiferromagnetic"}, "notes_on_the_results": {"notes": ["The slab was started in the crystal's magnetic order, and no other was tried, but the spins of some Cr atoms near a face turned over.", "The cut breaks 18.0 La–Ge (3.32 Å), 9.0 Cr–Ge (2.57 Å) and 3.0 Cr–Cr (2.95 to 3.00 Å) bonds per nm², for the two new faces together.", "Another cut of this face gives 1.05 J/m², as the mean of its two sides.", "The remaining notes are on the crystal's structure and ground state.", "In its magnetic order, a distortion shifts atoms by up to 0.01 Å, which is averaged out in the structure that is given."]}, "run_times": {"this_property": ["The learned potential PET-OMat, first guess at the structure, which DFT may not use (20 atoms): 10 s on 4 vCPUs (AMD EPYC).", "The learned potential PET-OMat, screening and relaxations of candidate slabs, 4 runs: from 28 s (at most 96 atoms, 1 face) to 1.7 min (at most 96 atoms, 6 faces) on 16 vCPUs, summing to 4.5 min.", "r²SCAN relaxation in a fixed cell, 5 runs (spin-polarised, cell with vacuum): from 63 s (20 atoms, 36 k-points, 5 steps) to 12 min (60 atoms, 18 k-points, 9 steps) on 16 vCPUs (AMD EPYC), summing to 26 min.", "r²SCAN single point, 8 runs (spin-polarised): from 46 s (20 atoms, 486 k-points) to 6.7 min (60 atoms, 36 k-points, cell with vacuum) on 16 vCPUs (AMD EPYC), summing to 25 min.", "r²SCAN single point, 2 runs (60 atoms, 36 k-points, spin-polarised, cell with vacuum): 2.9 to 4.0 min each on 32 vCPUs (AMD EPYC).", "r²SCAN relaxation in a fixed cell, with its SCF unconverged (40 atoms, 24 k-points, spin-polarised, cell with vacuum, 5 steps): 89 min on 16 vCPUs (AMD EPYC).", "r²SCAN relaxation in a fixed cell (40 atoms, 24 k-points, spin-polarised, cell with vacuum, 8 steps): 2.7 h on 32 vCPUs (AMD EPYC).", "Together these used 127 vCPU-hours.", "These runs were for 6 cuts of its faces together."]}}